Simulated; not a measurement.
{"formula": "LaLuS3", "space_group": "Cmcm", "property": "spin–orbit splittings at the band edges", "method": {"name": "r²SCAN with spin–orbit coupling", "program": "dft", "known_error": "In our tests on 11 semiconductors with no atom heavier than tellurium, r²SCAN's split-off energies were typically 5% under the measured ones (in Carrier and Wei, arXiv:cond-mat/0403409), while its gaps are usually too narrow, and its spin splittings have had only one test against measurement (Sakano et al., arXiv:1205.3005)."}, "notes": ["The bands, and so the gap, were made self-consistent with spin–orbit coupling, with no atom moved.", "The crystal has an inversion, which with time reversal keeps every level twofold, so no band's spins are split.", "Coordinates of k are in the reciprocal axes of the conventional cell."], "values": {"r²SCAN_gap_without_the_coupling_eV": 1.07, "r²SCAN_gap_with_the_coupling_eV": 1.06, "valence_top_at": "Γ", "conduction_bottom_at": "zone-boundary point k = (0, 1, 0)", "valence_spin_splitting_meV": 0, "valence_spin_splitting_coefficient_α_eV_Å": 0, "conduction_spin_splitting_meV": 0, "conduction_spin_splitting_coefficient_α_eV_Å": 0}, "structure": {"cell": {"a": 3.921, "b": 12.634, "c": 9.545}, "sites": [["La", "4c", 0, 0.254, 0.25], ["Lu", "4a", 0, 0, 0], ["S", "4c", 0, 0.917, 0.25], ["S", "8f", 0, 0.3602, 0.5612]], "relaxed_in": "r²SCAN", "starting_structure": "a calculated one from the Open Quantum Materials Database"}, "ground_state": {"method": "r²SCAN", "program": "dft", "energy_above_hull_meV_per_atom": 0, "magnetic_order": "none"}, "notes_on_the_results": {"notes": ["Without the coupling, neither edge is a threefold level that lies clear of the other bands, so no split-off energy is given.", "The remaining notes are on the crystal's structure and ground state.", "At its size, the gap in r²SCAN is typically 20 to 40% too narrow, by our tests, and can be under half the real one."]}, "run_times": {"this_property": ["r²SCAN+SOC single point with band energies (10 atoms, 48 k-points, with a search for the band edges over many further k-points): 11 s on 16 vCPUs (AMD EPYC)."]}}